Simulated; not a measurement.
{"formula": "Nb3Zn3N", "space_group": "Fd-3m", "property": "vacancy", "of": {"defect": "Nb vacancy", "charge": 0}, "method": {"name": "r²SCAN supercell, relaxed in a fixed cell", "program": "dft", "known_error": "In 25 pure metals the vacancy's energy was 0.3 eV from the measured one on average and up to 1.1 eV off; no alloy or metallic compound was checked, and of magnetic compounds only two oxides, whose O vacancies were 0.3 and 0.9 eV too high."}, "notes": ["It is in a supercell of 56 atoms that repeats every 8.2 Å.", "In the compound the chemical potential of Nb is at most its element's, and wherever it is lower, the vacancy costs less by as much."], "structure": {"origin_choice": 2, "cell": {"a": 11.621}, "sites": [["Nb", "48f", 0.4431, 0.125, 0.125], ["Zn", "16c", 0, 0, 0], ["Zn", "32e", 0.2067, 0.2067, 0.2067], ["N", "16d", 0.5, 0.5, 0.5]], "relaxed_in": "r²SCAN", "starting_structure": "a calculated one from the Materials Project"}, "values": {"formation_energy_with_its_atom_put_in_its_element_eV": 2.78, "the_same_with_no_atom_moved_eV": 3.07, "element_as": "bcc Nb (space group Im-3m)", "change_of_net_moment_muB": 0.0}, "ground_state": {"method": "r²SCAN", "program": "dft", "energy_above_hull_meV_per_atom": 0, "magnetic_order": "none"}, "notes_on_the_results": {"notes": ["Relaxing moves the nearest atoms: 2 N by 0.01 Å inwards.", "A learned potential (PET-OMat) gave DFT its first guess, and found no other low minimum by pushing the atoms around this vacancy."]}, "run_times": {"this_property": ["The learned potential PET-OMat, relaxations of a supercell with a vacancy (55 atoms, 1 defect position): 23 s on 16 vCPUs (Intel Xeon).", "r²SCAN relaxation in a fixed cell, 2 runs (25 k-points): 40 s (56 atoms, 4 steps) and 46 s (55 atoms, 6 steps) on 16 vCPUs (AMD EPYC).", "r²SCAN single point, 5 runs: from 23 s (55 atoms, 25 k-points) to 2.3 min (55 atoms, 196 k-points) on 16 vCPUs (AMD EPYC), summing to 6.8 min.", "r²SCAN single point (28 atoms, 50 k-points): 18 s on 4 vCPUs (AMD EPYC).", "Together these used 2.3 vCPU-hours.", "Its runs, timed or not, include those on the perfect crystal, but not any shared ones behind its element's energy."]}}